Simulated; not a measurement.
{"formula": "CsNpO4", "space_group": "P4/mmm", "property": "refractive index and optical absorption", "method": {"name": "r²SCAN with spin–orbit coupling, by independent particles, with the shift that would give HSE06's gap without the coupling, and without excitons, local fields or phonons", "program": "dft", "known_error": "In our tests it missed 15 measured gaps of compounds of Tl, Pb or Bi by 0.4 eV on average, mostly too low, and eight refractive indices were 4% too high."}, "notes": ["Each transition is smeared by 0.1 eV, which limits how well an onset is placed.", "The remaining notes are on the crystal's structure and ground state.", "Where empty 5f levels set the gap, that in r²SCAN can be far narrower than a hybrid functional's, and we haven't tested it against measurement.", "With spin–orbit coupling a gap in r²SCAN is usually too narrow, so it needn't be nearer the real one than the gap without."], "caution": "Some of these results are doubtful; see the notes after them.", "values": {"refractive_index_at_long_wavelengths": 2.13, "electronic_permittivity": 4.52, "refractive_index_at_589_nm": 2.32, "refractive_index_at_589_nm_by_polarisation": {"across c": 2.44, "along c": 2.05}, "birefringence_at_long_wavelengths": 0.193, "birefringence_at_589_nm": 0.389, "abbe_number": null, "onset_of_direct_absorption_at_1_per_μm_eV": 2.41, "onset_above_band_gap_eV": 0.5, "onset_of_direct_absorption_at_10_per_μm_eV": 2.79, "direct_absorption_at_589_nm_per_μm": 0, "efficiency_of_an_ideal_solar_cell_0.5_μm_thick_by_direct_absorption_percent": 11.4}, "structure": {"cell": {"a": 4.209, "c": 6.45}, "sites": [["Cs", "1a", 0, 0, 0], ["Np", "1d", 0.5, 0.5, 0.5], ["O", "2e", 0, 0.5, 0.5], ["O", "2h", 0.5, 0.5, 0.217]], "relaxed_in": "r²SCAN", "starting_structure": "a calculated one from the Alexandria database"}, "ground_state": {"method": "r²SCAN", "program": "dft", "energy_above_hull_meV_per_atom": 26, "magnetic_order": "none"}, "notes_on_the_results": {"notes": ["Every transition is moved up by 1.46 eV, which without the coupling would make the least direct gap 2.57 eV, as in HSE06. The coupling narrows r²SCAN's least direct gap by 0.33 eV, to 0.79 eV, which the shift makes 2.24 eV. It narrows r²SCAN's band gap by 0.56 eV, and the same change turns the 2.47 eV in HSE06 into 1.91 eV.", "Some polarisation reaches 1 per μm at 2.37 eV, and at 2.87 eV all of them do, a spread of 0.49 eV. By axis, it is first reached at 2.37 eV across c and 2.87 eV along c.", "Up to 9 eV, the mean ε₂, smoothed by 0.1 eV, has 5 peaks, of which the lowest in energy and the most prominent are 3.1 at 3.0 eV, 4.1 at 4.0 eV, 3.7 at 5.6 eV and 3.4 at 8.6 eV.", "The mean index rises by 0.2767 from 656 to 486 nm, for an Abbe number of 4.8, which doesn't count, since the crystal absorbs at or near those wavelengths.", "Sunlight (AM1.5G) offers 16.6 mA/cm² above the band gap of 1.91 eV, of which a film 500 nm thick on a mirror, with no reflection at its front, absorbs 7.8 by direct transitions. With only the radiative loss of a perfect absorber with that gap, a film's efficiency would be 11.4%. With so indirect a gap a real film also absorbs with a phonon's help, as silicon does, and could be far more efficient. That is as uncertain as the absorption near the edge.", "Without the coupling, by the same functional and shift, absorption would reach 1 per μm at 3.05 eV, which is 0.58 eV above its band gap of 2.47 eV; the spread between polarisations would be 0.53 eV; the index at 589 nm would be 2.27; a film's efficiency would be 3.3%.", "With an empty 5f shell, the real absorption can begin far under HSE06's gap. UO₃'s begins about 1 eV under it (Wei et al., Chem. Sci. 16, 6744, 2025), and uranyl salts absorb from 2.5 eV (Skrodzki et al., Sci. Rep. 8, 11629, 2018), though our HSE06 gives UO₂F₂ a gap of 5.0 eV. The shift exceeds the unshifted direct gap with the coupling, so the strength of the absorption near the edge is uncertain. r²SCAN misplaces the f levels of Np, so the transitions from or to them are unreliable.", "HSE06's own gap with the coupling is 1.67 eV, where this spectrum takes 1.91.", "The remaining notes are on the crystal's structure and ground state.", "The crystal lies 26 meV per atom above another structure of this formula, one built by analogy with a form of BaNpO₄, in space group P2_1/c."]}, "run_times": {"this_property": ["r²SCAN single point (6 atoms, 72 k-points): 10 s on 4 vCPUs (Intel Xeon).", "HSE06 single point with band energies (6 atoms, 245 k-points, bands at 5 k-points): 58 s on 16 vCPUs (AMD EPYC).", "r²SCAN+SOC single point with band energies (6 atoms, 72 k-points, with a search for the band edges over many further k-points): 23 s on 16 vCPUs (Intel Xeon).", "r²SCAN+SOC ground state and band symmetries (6 atoms, 144 k-points): 20 s on 16 vCPUs (Intel Xeon).", "r²SCAN+SOC single point with independent-particle optics (6 atoms, 216 k-points, 27,000-point k-mesh for the optics, 70 empty bands): 21 min on 32 vCPUs (Intel Xeon).", "r²SCAN single point with independent-particle optics (6 atoms, 216 k-points, 27,000-point k-mesh for the optics, 35 empty bands): 2.7 min on 16 vCPUs (Intel Xeon).", "r²SCAN single point with independent-particle optics (6 atoms, 150 k-points, 35 empty bands, k·p interpolation between the k-points): 1.7 min on 4 vCPUs (Intel Xeon).", "Together these used 13 vCPU-hours."]}}